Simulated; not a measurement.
{"formula": "ZnV2O4", "space_group": "I4_1/a", "property": "effective masses", "method": {"name": "r²SCAN+U without spin–orbit coupling or phonons, as the bare bands' conductivity masses, averaged over each edge's carriers at 300 K", "program": "The DFT code and BoltzTraP2 26.3.1"}, "notes": ["A carrier's mass is the harmonic mean over directions.", "The distance to the next band is the least at one k-point, among the states within 0.1 eV of the edge.", "The moments are held in their order, which a real crystal may have lost at 300 K. Another order, even of nearly the same energy, can halve or double a heavy mass.", "These masses can depend strongly on the U, and with the same U two codes differed by a quarter in one of our tests. Real carriers in such a crystal may hop as small polarons, which are left out.", "The remaining notes are on the crystal's structure and ground state.", "In our tests on oxides, the gap in r²SCAN with a U missed measured ones by 0.5 eV on average, and was about as often too wide as too narrow.", "r²SCAN+U can choose the wrong magnetic order, or give one to a crystal that really has none.", "With a U, an order of the d orbitals can distort a crystal far more than it really does."], "caution": "Some of these results are doubtful; see the notes after them.", "values": {"electron_mass_mₑ": 13, "electron_masses_by_direction_mₑ": {"in the ab plane": 13, "along c": 12}, "electron_density_of_states_mass_mₑ": 12, "effective_density_of_conduction_states_at_300_K_per_cm3": 1.1e+21, "distance_to_the_next_conduction_band_of_its_spin_eV": 0.0, "hole_mass_mₑ": 5.3, "hole_masses_by_direction_mₑ": {"in the ab plane": 3.9, "along c": 19}, "hole_density_of_states_mass_mₑ": 8.7, "effective_density_of_valence_states_at_300_K_per_cm3": 6.4e+20, "distance_to_the_next_valence_band_of_its_spin_eV": 0.0}, "structure": {"origin_choice": 2, "cell": {"a": 5.976, "c": 8.332}, "sites": [["Zn", "4a", 0, 0.25, 0.125], ["V", "8d", 0, 0, 0.5], ["O", "16f", 0.0077, 0.0194, 0.7397]], "relaxed_in": "r²SCAN+U (U = 1 eV on V)", "starting_structure": "a measured one from the Crystallography Open Database"}, "ground_state": {"method": "r²SCAN+U", "program": "dft", "energy_above_hull_meV_per_atom": 0, "magnetic_order": "antiferromagnetic"}, "notes_on_the_results": {"notes": ["The gap of these bands, 1.39 eV, is well under HSE06's, 2.78, but HSE06 can overstate the gaps of such compounds, so either may be the nearer.", "The magnetic cell is twice as large as the crystal's primitive cell. That folds the bands, so the next band can be the same one, brought from another wavevector.", "The remaining notes are on the crystal's structure and ground state.", "The crystal's relaxation began in space group Fd-3m with 14 atoms in the primitive cell, and didn't keep that symmetry."], "on_the_method": {"known_error": "We have no test on magnets or on bands as narrow as its electrons' and holes', whose masses depend strongly on the functional and the U, and whose real carriers often hop as small polarons."}}, "run_times": {"this_property": ["r²SCAN+U single point with band energies, 6 runs (28 atoms, 150 k-points, spin-polarised): from 46 s (bands at 1 k-point) to 7.3 min (bands at 320 k-points) on 16 vCPUs, summing to 21 min.", "BoltzTraP2, band interpolation and Boltzmann transport (28 atoms, 24 bands, 264 irreducible k-points): 8 s on 4 vCPUs (AMD EPYC).", "Together these used 5.6 vCPU-hours."]}}